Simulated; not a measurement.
{"formula": "Sn2Sb", "space_group": "I4/mmm", "property": "plasma frequency and Fermi velocity", "method": {"name": "r²SCAN+rVV10", "program": "The DFT code and BoltzTraP2 26.3.1", "known_error": "In our tests on 28 metals, its plasma frequencies missed the measured ones by 13% in the median and were mostly too high, most of all in the magnets Fe and FeSn, at 1.7 and 2.6 times the measured."}, "notes": ["BoltzTraP2 interpolated the bands from 556 irreducible k-points. The sums over the Fermi surface are at 300 K, without spin–orbit coupling. The plasma frequency is Drude's, unscreened. All electrons are taken to have one mean free path λ, which isn't calculated. Correlations that make electrons heavier are left out."], "structure": {"cell": {"a": 3.815, "c": 11.161}, "sites": [["Sn", "4e", 0, 0, 0.3471], ["Sb", "2a", 0, 0, 0]], "relaxed_in": "r²SCAN+rVV10", "starting_structure": "a calculated one from the Alexandria database"}, "values": {"plasma_frequency_eV": 8.12, "rms_fermi_velocity_1e5_m_per_s": 12.3, "resistivity_times_mean_free_path_1e-16_ohm_m2": 9.67, "lowest_plasma_frequency_eV": 6.58, "highest_plasma_frequency_eV": 8.79, "resistivity_times_mean_free_path_along_best_axis_1e-16_ohm_m2": 8.51, "resistivity_times_mean_free_path_along_worst_axis_1e-16_ohm_m2": 13.3}, "ground_state": {"method": "r²SCAN+rVV10", "program": "dft", "energy_above_hull_meV_per_atom": 193, "magnetic_order": "none"}, "notes_on_the_results": {"notes": ["The plasma frequency is 8.79 eV in the ab plane and 6.58 along c, with a root mean square of 8.12. On their own k-mesh, these sums have 0.45 states per eV and atom at the Fermi level.", "The resistivity times λ is 8.51 × 10⁻¹⁶ Ω m² in the ab plane and 13.3 along c, with a harmonic mean of 9.67."]}, "run_times": {"this_property": ["r²SCAN+rVV10 single point with band energies, 5 runs (3 atoms, 576 k-points): from 11 s (bands at 89 k-points) to 17 s (bands at 556 k-points) on 4 vCPUs (Intel Xeon), summing to 71 s.", "BoltzTraP2, band interpolation and Boltzmann transport, 3 runs (3 atoms, 5 bands): from 11 s (89 irreducible k-points) to 14 s (556 irreducible k-points) on 4 vCPUs (AMD EPYC), summing to 39 s.", "Together these used 7.3 vCPU-minutes."]}}